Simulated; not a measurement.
{"step": "BOC(CF3)(CHC(CF3)(O))* → hfac* + B*", "abbreviations": {"hfac": "hexafluoroacetylacetonate, C5HO2F6"}, "face": "Ir(211)", "about": "Part of a network of reactions for the thermal atomic layer deposition of Ir on itself. The slab was cut from the crystal at rev-vdW-DF2's lattice (a = 3.859 Å), and is 8.5 Å thick, with its lowest 50% of atoms held. It has (111) terraces three atoms wide, between (100) steps. In rev-vdW-DF2's tests of this slab with Cl, CO and an adatom, a finer k-mesh than the energies' moved an energy of adsorption by up to 0.008 eV (0.4%), a wider cell (where the site was the same) by 0.009 eV (0.5%), and more held layers by 0.02 eV (1.2%), where the percentages are of those energies' mean size.", "method": "Plane-wave PAW DFT in our DFT code. rev-vdW-DF2 made the structures and vibrations, from starts that learned potentials proposed, and r²SCAN+rVV10, optB88-vdW and RPBE are single points on those structures. optB88-vdW is close kin to rev-vdW-DF2, so their agreement shows little, and RPBE has no dispersion, so it binds large fragments too weakly. A star marks what is adsorbed. Each fragment is alone in its cell on a clean face, where a film that grows is crowded and rough. Energies are electronic, with no zero-point energy unless they say so. The slab is Ir120, with its lowest 60 atoms held, in a cell of 1.82 nm² by 27.5 Å, with a dipole correction. Its k-mesh is 2×2 shifted for structures and 2×2 shifted for energies, which are extrapolated from a Gaussian smearing of 0.2 eV. Each energy had a search for lower electronic states. rev-vdW-DF2's also tested for a magnet, and the other methods have spin only where it found one. Wavenumbers are with the slab held still, so by the reduced mass the stretch of a bond to one of its atoms is too low, by up to about half where that atom is much the lighter. Reactants and products are each at their lowest found, and apart, from runs that aren't among those timed here. Atoms count as bonded within 1.22 times the sum of their covalent radii plus 0.1 Å, and hollows of different stacking aren't told apart.", "search": "The learned potential PET-MAD began 18 scans and 40 guesses with the bonds half made, and refined the lowest, which it also tried at 24 other places. Another learned potential climbed from 32 copies of the lowest tops. DFT tried 3 of the lowest paths, and a lower one may exist. Moves between sites and conformers are taken to be faster than the step. One calculator jumped between all these structures, which is the likely cause of any warning on its trajectory's energy.", "known_errors": ["Against 15 barriers of small molecules on Ru, Rh, Ir and NiAl, derived from measurements (three are those of functionals that match molecular beams, one of them RPBE), the mean absolute error was 0.41 eV (46% of the mean size) in rev-vdW-DF2, 0.50 (55%) in r²SCAN+rVV10, 0.35 (39%) in optB88-vdW and 0.16 (18%) in RPBE. On average rev-vdW-DF2 put the 7 from the gas 0.56 eV (77%) too low, the 5 splittings on the surface 0.29 eV (31%) too low and the 3 recombinations 0.28 eV (22%) too high. In rev-vdW-DF2, 29 differences between them of over 0.2 eV (0.87 on average) were 58% off, and 86% had the right sign. So rev-vdW-DF2 missed our pass mark (0.2 eV and 25%, with differences under 50% off and 85% right in sign). RPBE met it. Trends between faces are barely tested. No measured case had a halogen, a precursor or a large ligand, or was on Mo or a silicide.", "A random 162 steps were searched again on PET-MAD alone, about three times as hard and from another seed. In rev-vdW-DF2 its top was over 0.1 eV lower (about 14% of a typical barrier) in 24, and that much higher in 11. Only 10 of the lower ones were converged saddles that lead to the products, and those were at most 0.5 eV lower.", "As a test of the program alone, VASP made r²SCAN+rVV10 single points on the same structures for 1099 steps of smaller fragments without spin. Its barriers differed from our DFT code's by a mean 0.004 eV (0.6% of their mean size), and by at most 0.03."], "outcome": "The top is a saddle that was converged on DFT's forces, with a negative curvature along its mode. DFT relaxations from its two sides gave the structures before and after it. Those could stop at 0.05 eV/Å, so either may be a shelf and no true minimum.", "top_above_the_reactants_eV": {"rev-vdW-DF2": 1.05, "r²SCAN+rVV10": 1.08, "optB88-vdW": 1.16, "RPBE": 1.03, "range": "0.13 eV, 12% of their mean size (0.11 eV without RPBE)"}, "reaction_energy_eV": {"rev-vdW-DF2": 0.36, "r²SCAN+rVV10": 0.3, "optB88-vdW": 0.47, "RPBE": -0.08, "range": "0.55 eV, 182% of their mean size (0.17 eV without RPBE)", "signs": "differ, but only by RPBE's"}, "rates": {"about": "By transition-state theory, at kT/h over the highest in free energy of the top and the two sides, with no tunnelling, diffusion or count of equivalent paths. Where two fragments meet, a constant is per site, and is to be multiplied by both coverages. The adsorbate's atoms vibrate harmonically on a rigid slab, with imaginary modes and those under 50 cm⁻¹ raised to that, which understates the entropy of what is loosely bound.", "°C": [200, 300, 400], "forward": {"rev-vdW-DF2_zero_point_change_to_the_top_eV": -0.06, "rev-vdW-DF2_prefactor_over_the_top_at_300_°C_per_s": "6.2e+12", "log10_rate_constant_per_s": {"rev-vdW-DF2": [2.2, 4.1, 5.4], "r²SCAN+rVV10": [1.9, 3.8, 5.2], "optB88-vdW": [1.0, 3.1, 4.5], "RPBE": [2.4, 4.3, 5.6], "range": [1.4, 1.2, 1.1], "range_without_RPBE": [1.2, 1.0, 0.9]}}, "backward": {"rev-vdW-DF2_zero_point_change_to_the_top_eV": -0.04, "rev-vdW-DF2_prefactor_over_the_top_at_300_°C_per_s": "2.2e+12", "log10_rate_constant_per_s": {"rev-vdW-DF2": [5.4, 6.7, 7.5], "r²SCAN+rVV10": [4.5, 5.9, 6.9], "optB88-vdW": [5.4, 6.6, 7.5], "RPBE": [1.0, 3.0, 4.4], "range": [4.4, 3.7, 3.1], "range_without_RPBE": [0.9, 0.8, 0.6]}}}, "in_rev-vdW-DF2": {"apart": {"BOC(CF3)(CHC(CF3)(O))*": "B to 2 Ir; C to 1 Ir (×3); O to 1 Ir", "B*": "B to 4 Ir", "hfac*": "O to 1 Ir (×2); C to 1 Ir (×2)"}, "along_the_path": {"before": {"eV_against_the_top_on_the_structures_mesh": -1.05, "parting_B1–O2_Å": 1.34, "bonded": "B to 2 Ir; C to 1 Ir (×3); O to 1 Ir"}, "top": {"eV_against_the_top_on_the_structures_mesh": 0.0, "parting_B1–O2_Å": 2.14, "bonded": "B to 4 Ir; O to 1 Ir (×2); C to 1 Ir (×3)"}, "after": {"eV_against_the_top_on_the_structures_mesh": -0.09, "parting_B1–O2_Å": 2.69, "bonded": "B to 4 Ir; O to 1 Ir (×2); C to 1 Ir (×3)"}}, "at_the_top": {"bonds_to_the_slab_Å": {"B1–Ir(s)": [2.13, 2.14, 2.15, 2.23], "O2–Ir(s)": [2.13], "C3–Ir(s)": [2.2], "C4–Ir(s)": [2.13], "C6–Ir(s)": [2.22], "O7–Ir(s)": [1.98]}, "own_bonds_Å": {"O2–C3": 1.43, "C3–C4": 1.53, "C4–C6": 1.44, "C6–O7": 1.35, "C6–C8": 1.53, "C8–F9": 1.35, "C8–F10": 1.35, "C8–F11": 1.35, "C3–C12": 1.54, "C12–F13": 1.36, "C12–F14": 1.35, "C12–F15": 1.35}, "bader_charge_e": -0.78, "bader_charges_e": {"B1": 0.36, "O2": -0.92, "C3": 0.41, "C4": -0.09, "C6": 0.55, "O7": -0.94, "C8": 1.77, "F9": -0.61, "F10": -0.63, "F11": -0.63, "C12": 1.75, "F13": -0.61, "F14": -0.65, "F15": -0.63}, "work_function_eV": {"clean": 5.53, "with_it": 5.88}, "d_band_centre_of_the_bonded_atoms_when_clean_eV": -2.08, "largest_move_of_a_slab_atom_Å": 0.15, "wavenumbers_cm-1": "136i 43 49 54 58 71 93 150 169 206 209 234 247 289 348 381 412 454 462 477 482 495 511 524 540 563 601 667 681 693 786 802 890 926 966 1049 1064 1082 1107 1117 1182 1194 1249 1357 3033", "structure_Å": "B1 0.00 0.00 0.16; O2 1.89 -0.02 1.16; C3 2.74 -1.15 1.38; C4 4.05 -0.55 1.87; H5 3.90 0.38 2.44; C6 5.32 -1.19 2.07; O7 5.55 -2.52 1.99; C8 6.35 -0.51 2.99; F9 6.21 -0.98 4.25; F10 7.61 -0.77 2.59; F11 6.19 0.83 3.04; C12 2.11 -2.09 2.42; F13 2.02 -1.45 3.61; F14 0.85 -2.48 2.09; F15 2.85 -3.19 2.60; Ir(s) 0.29 1.54 -1.31; Ir(s) 0.82 -1.18 -1.42; Ir(s) -1.41 -1.61 0.02; Ir(s) -1.96 1.06 0.04; Ir(s) 2.72 0.65 -0.69; Ir(s) 3.22 -2.02 -0.59; Ir(s) 5.13 -0.25 0.07; Ir(s) 5.68 -2.97 0.07"}}, "notes": ["Whatever has over nine atoms other than H is in a wider cell than the rest. Each energy is taken against its own cell's clean slab."], "run_times": ["a search for a fragment's poses with the learned potential PET-MAD (135 atoms): 1,235 s on 16 vCPUs (AMD EPYC).", "a search for a step's saddles with the learned potential PET-MAD (135 atoms): 1,741 s on 16 vCPUs (AMD EPYC).", "rev-vdW-DF2 search for a saddle and its ends in our DFT code, with the learned potential PET-MAD choosing the steps (135 atoms): 4,799 s on 16 vCPUs (Intel Xeon).", "rev-vdW-DF2 relaxation of a slab in our DFT code (120 atoms): 117 s on 16 vCPUs (AMD EPYC).", "rev-vdW-DF2 single point on a slab in our DFT code, with a search for lower electronic states, 3 runs (120 to 135 atoms): 104 to 2,666 s each on 16 vCPUs (AMD EPYC, Intel Xeon).", "r²SCAN+rVV10 single point on a slab in our DFT code, with a search for lower electronic states, 2 runs (120 to 135 atoms): 311 to 359 s each on 16 vCPUs (AMD EPYC).", "optB88-vdW single point on a slab in our DFT code, with a search for lower electronic states, 2 runs (120 to 135 atoms): 120 to 126 s each on 16 vCPUs (AMD EPYC).", "RPBE single point on a slab in our DFT code, with a search for lower electronic states, 2 runs (120 to 135 atoms): 76 to 88 s each on 16 vCPUs (AMD EPYC).", "searches for saddles and their ends with a learned potential, and not DFT (135 atoms): 28 s on one shared H100.", "rev-vdW-DF2 force constants of an adsorbate by finite differences in our DFT code, 3 runs (135 atoms): 2,646 to 3,496 s each on 16 vCPUs (Intel Xeon)."]}